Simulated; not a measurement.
{"formula": "La6Cu2Ag", "space_group": "Immm", "property": "plasma frequency and Fermi velocity", "method": {"name": "r²SCAN", "program": "The DFT code and BoltzTraP2 26.3.1", "known_error": "In our tests on 28 metals, its plasma frequencies missed the measured ones by 13% in the median and were mostly too high, most of all in the magnets Fe and FeSn, at 1.7 and 2.6 times the measured."}, "notes": ["BoltzTraP2 interpolated the bands from 1245 irreducible k-points. The sums over the Fermi surface are at 300 K, without spin–orbit coupling. The plasma frequency is Drude's, unscreened. All electrons are taken to have one mean free path λ, which isn't calculated. Correlations that make electrons heavier are left out."], "values": {"plasma_frequency_eV": 1.83, "rms_fermi_velocity_1e5_m_per_s": 1.84, "resistivity_times_mean_free_path_1e-16_ohm_m2": 29.8, "lowest_plasma_frequency_eV": 1.71, "highest_plasma_frequency_eV": 2.04, "resistivity_times_mean_free_path_along_best_axis_1e-16_ohm_m2": 24.2, "resistivity_times_mean_free_path_along_worst_axis_1e-16_ohm_m2": 34.0}, "structure": {"cell": {"a": 9.957, "b": 10.258, "c": 10.518}, "sites": [["La", "8l", 0, 0.3152, 0.2493], ["La", "8m", 0.1908, 0, 0.1715], ["La", "8n", 0.2767, 0.3284, 0], ["Cu", "4g", 0, 0.1517, 0], ["Cu", "4i", 0, 0, 0.3812], ["Ag", "2b", 0, 0.5, 0.5], ["Ag", "2d", 0.5, 0, 0.5]], "relaxed_in": "r²SCAN", "starting_structure": "a calculated one from the Alexandria database"}, "ground_state": {"method": "r²SCAN", "program": "dft", "energy_above_hull_meV_per_atom": 31, "magnetic_order": "none"}, "notes_on_the_results": {"notes": ["The plasma frequency is 2.04 eV along a, 1.72 along c and 1.71 along b, with a root mean square of 1.83. On their own k-mesh, these sums have 1.13 states per eV and atom at the Fermi level.", "The resistivity times λ is 24.2 × 10⁻¹⁶ Ω m² along a, 33.2 along b and 34.0 along c, with a harmonic mean of 29.8."]}, "run_times": {"this_property": ["r²SCAN single point with band energies, 10 runs (18 atoms, 96 k-points): from 34 s (bands at 38 k-points) to 3.2 min (bands at 439 k-points) on 16 vCPUs (Intel Xeon), summing to 21 min.", "BoltzTraP2, band interpolation and Boltzmann transport, 5 runs (18 atoms): from 3 s (14 bands, 38 irreducible k-points) to 11 s (14 bands, 1,245 irreducible k-points) on 4 vCPUs (Intel Xeon), summing to 25 s.", "Together these used 5.6 vCPU-hours."]}}